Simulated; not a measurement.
{"material": "amorphous Si₃₈Al₃₂Y₃₀ oxide", "family": "silicate glasses and oxynitrides", "design": {"base": "Si", "second": "Y", "second_percent": 30, "third": "Al", "third_percent": 32, "fourth": null, "fourth_percent": 0, "nitrogen": 0}, "nominal_atomic_percent": {"Al": 11.9, "O": 62.83, "Si": 14.13, "Y": 11.15}, "method": "One cell of this glass, which learned potentials quenched from the melt and DFT then relaxed. One cell's values scatter about the glass's. Springs kept the hot anions from pairing. So fast a quench leaves more disorder than a real glass has, and the composition may really crystallise or unmix. VASP then calculated the cells in r²SCAN+rVV10 at one k-point, without spin. A cell counts as relaxed if no force is over 0.15 eV/Å. A learned potential proposes how the ions follow a strain or a field, and directions in which it slides are pinned. That can leave one cell's modulus a fifth too high. The moduli are Voigt's averages, an upper bound. Neighbours are counted within 1.32 times the cation's usual distance to its three nearest anions, and their means are over the cations. The mean bond length averages each kind of bond's median. The formation energy is from the elements' crystals and molecules, whose runs had their own cutoff and k-meshes, with no correction. The electrons' responses are plain r²SCAN's. The spectrum is of independent electrons on a finer mesh, with the empty bands raised by HSE06's shift. Tauc's line is fitted where α is 30,000 to 200,000 per cm, and no gap is given where it ends well below the cells' lowest transitions. The index is at 633 nm, from ε∞ in a finite field, with that spectrum's dispersion.", "check_against_measurements": {"summary": "Against measurements on dense films and bulk glasses of oxides and oxynitrides, this method's mean error, and its root-mean-square error in a change, were: density 1% low and 5% (45 cases); Young's modulus 18% low and 21% (29 cases); index 1% high and 3% (34 cases); dielectric constant κ 3% low and 37% (76 cases); Tauc gap 13% low and 23% (31 cases, and 1 with no value). Over amorphous materials of all sorts, they were 1% high and 2% for 50 bond lengths, and 1% high and 13% for 53 coordination numbers. No formation energy or thermal conductivity was compared.", "properties": {"density": {"bar": "met", "least_change_taken_as_resolved": "12%"}, "Young's modulus": {"bar": "missed, with an error in a change of 21% (23% among films), against a bar of 11% and 64% for predicting no change", "least_change_taken_as_resolved": "26%"}, "refractive index": {"bar": "missed, with an error in a change of 4.1% among films, against a bar of 3.5% and 19% for predicting no change", "least_change_taken_as_resolved": "7%"}, "dielectric constant κ": {"bar": "missed, with an error in a change of 37% (45% among films), against a bar of 15% and 90% for predicting no change", "least_change_taken_as_resolved": "57%"}, "Tauc gap": {"bar": "missed, with an error in a change of 23%, against a bar of 9% and 39% for predicting no change", "least_change_taken_as_resolved": "26%"}, "mean bond length": {"bar": "missed, with an error in a change of 2.7% among films, against a bar of 2% and 22% for predicting no change", "least_change_taken_as_resolved": "4%"}, "mean coordination number": {"bar": "missed, with an error in a change of 13% (15% among films), against a bar of 10% and 69% for predicting no change", "least_change_taken_as_resolved": "17%"}}}, "atoms_in_the_cell": {"Al": 12, "O": 64, "Si": 14, "Y": 12}, "density_g_per_cm3": 3.699, "youngs_modulus_gpa": 91.182, "mean_coordination": 4.974, "mean_bond_length_angstrom": 1.966, "formation_energy_ev_per_atom": -3.325, "static_dielectric_constant": 10.507, "refractive_index": 1.736, "tauc_gap_ev": 6.006, "bulk_modulus_gpa": 64.623, "shear_modulus_gpa": 36.045, "electronic_dielectric_constant": 2.961, "hse06_gap_between_levels_at_gamma_ev": 5.35, "failures": [], "structure_from_the_learned_potential": {"cubic_cell_side_angstrom": 10.834, "positions_angstrom": {"Al": [[5.662, 9.071, 10.166], [7.875, 0.659, 10.263], [4.813, 5.032, 3.444], [1.22, 0.222, 4.054], [6.915, 3.213, 3.344], [9.748, 0.605, 7.42], [5.493, 5.189, 5.877], [8.509, 9.255, 8.804], [9.728, 1.846, 4.926], [5.766, 3.142, 7.745], [4.132, 0.669, 8.785], [5.487, 1.626, 1.114]], "O": [[2.753, 10.689, 7.965], [0.776, 3.933, 9.087], [1.635, 2.882, 0.752], [4.534, 10.408, 10.099], [6.25, 1.677, 4.064], [10.493, 3.79, 2.069], [6.405, 9.836, 4.369], [7.261, 3.602, 7.026], [5.289, 1.507, 7.844], [9.572, 2.423, 6.817], [8.103, 7.293, 1.232], [7.319, 9.74, 10.198], [9.25, 5.318, 10.602], [1.228, 5.976, 10.798], [3.209, 2.076, 9.531], [1.513, 5.599, 7.195], [9.215, 1.134, 0.662], [7.957, 4.517, 2.203], [4.397, 6.083, 4.79], [2.038, 8.6, 0.374], [6.331, 4.57, 4.35], [2.465, 1.278, 3.548], [5.673, 0.123, 2.042], [0.29, 2.905, 4.705], [5.419, 7.85, 8.963], [7.495, 8.702, 7.448], [4.633, 3.808, 6.527], [8.61, 3.127, 9.265], [3.089, 6.746, 1.812], [3.78, 1.466, 1.131], [1.063, 0.187, 5.783], [6.022, 3.121, 1.808], [5.434, 4.347, 9.042], [5.536, 6.1, 2.231], [1.181, 9.367, 3.472], [8.12, 0.146, 2.824], [0.506, 0.875, 8.194], [6.974, 6.122, 9.903], [7.377, 7.395, 5.332], [10.495, 0.846, 3.272], [6.088, 6.22, 7.236], [1.544, 5.337, 4.138], [4.534, 5.997, 10.589], [2.439, 2.256, 6.762], [2.524, 7.824, 6.199], [10.154, 9.697, 1.6], [9.172, 0.321, 5.686], [3.725, 6.099, 8.172], [1.541, 7.709, 8.608], [8.63, 2.828, 3.853], [5.021, 8.373, 0.876], [9.49, 4.998, 7.423], [1.795, 0.292, 0.131], [4.185, 0.01, 5.436], [4.019, 8.942, 3.617], [9.555, 8.252, 3.754], [3.827, 3.641, 3.458], [9.176, 7.737, 9.602], [0.575, 7.305, 2.131], [9.432, 5.364, 4.089], [5.143, 8.505, 6.151], [10.004, 9.463, 7.7], [6.561, 1.75, 10.572], [8.618, 0.328, 8.736]], "Si": [[6.61, 0.242, 3.362], [8.36, 6.712, 10.609], [4.605, 6.825, 1.11], [8.737, 3.573, 7.678], [1.689, 7.119, 0.926], [6.454, 7.731, 6.663], [9.309, 4.144, 3.044], [1.737, 0.84, 7.098], [10.728, 8.647, 2.72], [5.302, 6.178, 9.048], [9.524, 0.303, 2.049], [2.454, 6.941, 7.504], [4.836, 9.51, 4.912], [2.533, 1.725, 0.139]], "Y": [[0.129, 4.799, 5.642], [7.049, 4.03, 10.762], [2.577, 7.237, 4.191], [2.77, 3.928, 8.282], [8.962, 9.027, 5.722], [3.498, 10.028, 1.509], [10.464, 3.32, 10.721], [4.057, 2.057, 5.069], [7.764, 6.649, 3.238], [0.003, 6.034, 8.971], [1.187, 9.72, 9.328], [1.699, 3.377, 2.994]]}}, "structure_relaxed_by_dft": {"cubic_cell_side_angstrom": 10.802, "positions_angstrom": {"Al": [[5.624, 9.064, 10.162], [7.842, 0.664, 10.242], [4.81, 5.007, 3.446], [1.223, 0.187, 4.016], [6.913, 3.19, 3.345], [9.714, 0.623, 7.388], [5.529, 5.154, 5.881], [8.483, 9.254, 8.783], [9.713, 1.822, 4.874], [5.764, 3.118, 7.735], [4.133, 0.659, 8.74], [5.465, 1.613, 1.109]], "O": [[2.746, 10.656, 7.932], [0.742, 3.924, 8.988], [1.659, 2.939, 0.694], [4.503, 10.399, 10.081], [6.254, 1.668, 4.09], [10.486, 3.767, 2.049], [6.382, 9.799, 4.406], [7.226, 3.628, 6.963], [5.311, 1.475, 7.804], [9.563, 2.469, 6.775], [8.072, 7.294, 1.259], [7.286, 9.726, 10.176], [9.244, 5.339, 10.578], [1.25, 5.936, 10.728], [3.198, 2.065, 9.46], [1.522, 5.609, 7.164], [9.167, 1.129, 0.668], [7.949, 4.513, 2.194], [4.398, 6.042, 4.806], [2.015, 8.579, 0.396], [6.338, 4.554, 4.341], [2.5, 1.172, 3.44], [5.626, 0.129, 2.072], [0.342, 2.821, 4.648], [5.408, 7.847, 8.945], [7.458, 8.704, 7.444], [4.623, 3.792, 6.523], [8.557, 3.174, 9.219], [3.071, 6.699, 1.814], [3.764, 1.492, 1.104], [1.064, 0.173, 5.741], [6.013, 3.096, 1.823], [5.432, 4.323, 9.03], [5.528, 6.082, 2.24], [1.192, 9.308, 3.406], [8.086, 0.098, 2.829], [0.503, 0.885, 8.15], [6.966, 6.126, 9.881], [7.318, 7.353, 5.35], [10.461, 0.799, 3.246], [6.074, 6.19, 7.263], [1.557, 5.269, 4.139], [4.539, 5.977, 10.569], [2.423, 2.261, 6.721], [2.504, 7.837, 6.166], [10.092, 9.625, 1.57], [9.119, 0.352, 5.67], [3.72, 6.104, 8.158], [1.539, 7.714, 8.58], [8.626, 2.801, 3.814], [4.98, 8.366, 0.895], [9.451, 5.043, 7.378], [1.742, 0.328, 0.135], [4.152, 0.006, 5.447], [4.006, 8.892, 3.631], [9.539, 8.21, 3.768], [3.834, 3.608, 3.453], [9.163, 7.758, 9.595], [0.534, 7.23, 2.095], [9.433, 5.321, 4.109], [5.095, 8.47, 6.181], [9.951, 9.454, 7.646], [6.533, 1.757, 10.535], [8.61, 0.357, 8.729]], "Si": [[6.583, 0.229, 3.382], [8.345, 6.726, 10.598], [4.591, 6.812, 1.124], [8.703, 3.612, 7.632], [1.683, 7.078, 0.913], [6.411, 7.712, 6.699], [9.306, 4.134, 3.024], [1.734, 0.833, 7.057], [10.686, 8.583, 2.693], [5.3, 6.165, 9.028], [9.479, 0.267, 2.032], [2.462, 6.952, 7.477], [4.802, 9.466, 4.936], [2.523, 1.741, 0.108]], "Y": [[0.167, 4.685, 5.654], [7.016, 4.04, 10.752], [2.566, 7.177, 4.182], [2.768, 3.937, 8.245], [8.88, 9.032, 5.693], [3.427, 10.036, 1.595], [10.44, 3.35, 10.664], [4.052, 2.045, 5.059], [7.739, 6.621, 3.262], [10.799, 6.052, 8.923], [1.175, 9.703, 9.32], [1.725, 3.337, 2.944]]}}, "run_times": ["melt and quench on the learned potential PET-MAD-S 1.6 (with VASP's single points, to correct its pressure), 5 runs (97 to 102 atoms): 5,395 to 7,630 s each on 4 vCPUs (AMD EPYC).", "r²SCAN+rVV10 relaxation in VASP, 6 runs (97 to 102 atoms): 314 to 452 s each on 16 vCPUs (AMD EPYC, Intel Xeon).", "r²SCAN response to a field in VASP, 4 runs (97 to 102 atoms): 807 to 1,491 s each on 16 vCPUs (AMD EPYC, Intel Xeon).", "r²SCAN+rVV10 force constants in VASP, 4 runs (97 to 102 atoms): 415 to 678 s each on 16 vCPUs (AMD EPYC, Intel Xeon).", "r²SCAN+rVV10 elastic constants in VASP, 6 runs (97 to 102 atoms): 510 to 1,025 s each on 16 vCPUs (AMD EPYC, Intel Xeon).", "HSE06 levels in VASP, 4 runs (97 to 102 atoms): 199 to 233 s each on 16 vCPUs (AMD EPYC).", "r²SCAN optical spectrum in VASP, 4 runs (97 to 102 atoms): 461 to 1,022 s each on 16 vCPUs (AMD EPYC, Intel Xeon).", "melt and quench on the learned potential PET-MAD-S 1.6 (102 atoms): 6,738 s on 4 vCPUs (AMD EPYC)."]}